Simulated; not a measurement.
{"material": "amorphous Sn₄₆In₂₇Zr₂₇ oxide", "nominal_atomic_percent": {"In": 9.42, "O": 65.1, "Sn": 16.06, "Zr": 9.42}, "how_its_cells_were_made": "The learned potential PET-MAD-S 1.6 cooled 6 melts of about 100 atoms (starting temperature 3700 to 4300 K) at 81 to 95 K/ps, with its pressure corrected to DFT's, to 45% of their starting temperature, and then to 300 K in a few ps. VASP, in r²SCAN+rVV10 without spin, then relaxed each glass's atoms and volume at 0 K. Springs kept the hot anions from pairing. So fast a quench leaves more disorder than a real glass has, and the composition may really crystallise or unmix.", "cells": 6, "density": {"method": "The volume that VASP's r²SCAN+rVV10 gave after the learned potential's quench.", "known_error": "It was 4% from the measured density (root mean square) in 45 oxide glasses and dense films.", "g_per_cm3": 6.3}, "thermal_conductivity": {"method": "Calculated by the harmonic theory of Allen and Feldman, in r²SCAN+rVV10 without spin, by our plane-wave PAW DFT code. That relaxed each cell's atoms again at its volume, to 0.003 eV/Å, and found its force constants by perturbation theory, at 500 eV and Γ. They were interpolated to 4×4×4 wavevectors, with the long-ranged forces of the Born charges. A mode's diffusivity sums its couplings to the others by the heat flux, and we gave that sum's delta function a Gaussian's standard deviation of 1.1 meV, which is four spacings of the lower half of the modes. The modes have Bose–Einstein statistics, and the structure is frozen at every temperature. Anharmonicity, the long free paths of sound waves, any electrons' heat and a film's interfaces are left out.", "known_error": "It usually reads low, and it failed its check on films. For about 55 bulk oxide glasses at room temperature, it gave a median 0.8 of the measured value, and 0.65 to 1.1 for eight in ten. About a quarter of those were measured as diffusivities, which we multiplied by our own heat capacities. For 19 oxide and nitride films the median was 0.8 too, but that range was 0.5 to 1.6, and it predicted the changes between one laboratory's films no better than assuming none. In–Zn and In–Ga–Zn oxides read 0.45 to 0.75, and no oxide of Hf or Zr could be checked. Other temperatures are nearly unchecked, and the cold values can be much lower still, as Si₃N₄'s was at 100 K.", "numerical_tests": "In tests on three to fourteen oxide cells each, other k-points, a higher cutoff or HSE06 moved the value at 300 K by under 2%. Twice the atoms moved Al₂O₃'s by 2%, and SiO₂'s by −1 ± 8%. VASP's force constants, with our own sum, agreed within 3% in two cells.", "cautions": ["Some of these results are doubtful; see the notes after them."], "at_300_k_w_per_m_k": 0.86, "its_standard_error_over_the_cells": 0.01, "by_cell_at_300_k_w_per_m_k": {"1": 0.815, "2": 0.901, "3": 0.844, "4": 0.843, "5": 0.882, "6": 0.876}, "thermal_diffusivity_at_300_k_mm2_per_s": 0.35, "by_temperature_w_per_m_k": {"100 K": 0.445, "150 K": 0.608, "200 K": 0.723, "250 K": 0.804, "300 K": 0.86, "400 K": 0.93, "500 K": 0.968, "600 K": 0.991}, "notes_on_the_results": {"cautions": ["In cell 5, the Bragg reflections are near or over our limit for a glass, so there may be some crystalline order."]}}, "minimum_thermal_conductivity": {"method": "Cahill and Pohl's formula, for comparison, with the speeds of sound from Voigt's averages of VASP's r²SCAN+rVV10 elastic constants. For those a learned potential proposed how the ions follow a strain.", "known_error": "For about 75 oxides and nitrides, the value at 300 K was a median 1.0 times the measured one, and 0.7 to 1.6 for eight in ten. Such cells' Young's moduli average about a fifth under the measured ones, so the speeds are probably a tenth low.", "longitudinal_and_transverse_speeds_km_per_s": [5.44, 2.78], "at_300_k_w_per_m_k": 0.98, "at_high_temperature_w_per_m_k": 1.1}, "thermodynamics": {"method": "Our harmonic sums over the same r²SCAN+rVV10 modes of our DFT code, at constant volume.", "known_error": "They weren't checked against measurements. They leave out anharmonicity, expansion, the glass transition and the configurational entropy.", "heat_capacity_j_per_g_k": {"100 K": 0.162, "150 K": 0.244, "200 K": 0.308, "250 K": 0.356, "300 K": 0.39, "400 K": 0.434, "500 K": 0.458, "600 K": 0.473}, "vibrational_entropy_at_300_k_j_per_k_and_mole_of_atoms": 20.0, "zero_point_energy_mev_per_atom": 66.6}, "vibrations": {"method": "Our sums over the same harmonic r²SCAN+rVV10 modes and Allen–Feldman diffusivities of our DFT code, with the cells pooled. A participation ratio is 1 where all atoms share a mode's energy equally.", "known_error": "They weren't checked against measurements. In four cells of various glasses, VASP's wavenumbers agreed within about 5 cm⁻¹ (root mean square). So small a cell describes the lowest band poorly, and overstates a localised mode's participation ratio.", "columns": ["per cent of the modes", "their mean diffusivity in mm²/s", "per cent of the conductivity at 300 K", "their mean participation ratio at Γ", "per cent of the infrared intensity at Γ, by the Born charges of every cell"], "by_wavenumber_per_cm": {"0 to 50": [1.4, 0.966, 5.2, 0.16, 0.1], "50 to 100": [6.9, 0.545, 14.0, 0.26, 0.9], "100 to 150": [10.0, 0.457, 16.6, 0.3, 1.8], "150 to 200": [9.8, 0.407, 14.1, 0.37, 3.6], "200 to 250": [9.3, 0.344, 10.9, 0.41, 7.0], "250 to 300": [8.4, 0.285, 7.8, 0.4, 9.3], "300 to 350": [7.1, 0.25, 5.4, 0.37, 12.4], "350 to 400": [6.6, 0.253, 4.8, 0.31, 10.9], "400 to 450": [6.4, 0.274, 4.7, 0.31, 13.2], "450 to 500": [6.7, 0.273, 4.6, 0.3, 11.2], "500 to 550": [6.2, 0.268, 3.8, 0.28, 9.4], "550 to 600": [5.4, 0.269, 3.0, 0.26, 7.8], "600 to 650": [4.9, 0.262, 2.4, 0.24, 5.1], "650 to 700": [4.5, 0.228, 1.7, 0.21, 3.2], "700 to 750": [3.5, 0.165, 0.9, 0.14, 2.4], "750 to 800": [2.3, 0.081, 0.3, 0.07, 1.4], "800 to 850": [0.2, 0.055, 0.0, 0.05, 0.3], "850 to 900": [0.1, 0.02, 0.0, 0.02, 0.1]}}, "dielectric_response": {"method": "Perturbation theory in r²SCAN+rVV10 by our DFT code, on a shifted 2×2×2 mesh, with the ions' part from the harmonic modes at Γ. One soft mode can dominate that part in a cell, so these are medians over every cell.", "known_error": "These weren't themselves checked against measurements. In 356 oxide cells both constants were a median 2% above those of a method in VASP, whose static constant erred by about 25% against measured oxides. That one was 1.6 to 1.8 times too high for five of nine films with much La or Zr, and only 0.4 to 0.6 of the four highest measured constants, those of Nb₂O₅, SrTa₂O₆, LaLuO₃ and a bismuth borate.", "electronic_dielectric_constant": 4.38, "static_dielectric_constant": 16.6, "mean_born_charges_e": {"In": 3.39, "O": -2.23, "Sn": 4.14, "Zr": 4.93}}, "run_times": ["r²SCAN+rVV10 relaxation, perturbation theory with a field and Allen–Feldman sums in our DFT code, 6 runs (98 to 103 atoms): 537 to 808 s each on 16 vCPUs (AMD EPYC)."]}